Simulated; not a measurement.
{"formula": "CaAs", "space_group": "P-62m", "property": "dielectric response", "method": {"name": "r²SCAN perturbation theory for the field, and r²SCAN+rVV10 finite displacements for the vibrations, at 0 K", "program": "dft", "known_error": "In our tests against measurements, in r²SCAN, electronic permittivities were typically 5% off (81 crystals)."}, "caution": "Some of these results are doubtful; see the notes after them.", "structure": {"cell": {"a": 7.831, "c": 5.884}, "sites": [["Ca", "3f", 0.3156, 0, 0], ["Ca", "3g", 0.6496, 0, 0.5], ["As", "2e", 0, 0, 0.2879], ["As", "4h", "1/3", "2/3", 0.2171]], "relaxed_in": "r²SCAN+rVV10", "starting_structure": "a measured one from the Crystallography Open Database"}, "values": {"static_permittivity": null, "electronic_permittivity": null, "ionic_permittivity": null, "refractive_index": null, "principal_refractive_indices": null, "birefringence": null, "reflectance_below_the_gap": null, "electronic_polarisability_Å3_per_formula_unit": null, "static_permittivity_tensor": null, "electronic_permittivity_tensor": null, "born_charges_e": null, "infrared_active_frequencies_cm-1": null, "permittivity_that_each_adds": null, "other_optical_frequencies_cm-1": null, "highest_polar_longitudinal_frequency_cm-1": null}, "ground_state": {"method": "r²SCAN+rVV10", "program": "dft", "energy_above_hull_meV_per_atom": 0, "magnetic_order": "none"}, "notes_on_the_results": {"notes": ["The numbers that follow are only as calculated, and are too unsure to count as results. In r²SCAN+rVV10 the gap is only 0.07 eV, which is too small for us to rely on the response to a field.", "Electronic permittivity ε∞, with the ions held: 6.37 in the plane of a and b and 13.45 along c, with a mean of 8.73. Well below the gap and above the vibrations, the mean gives a refractive index of 2.954, and the birefringence is 1.144, with the higher index for a field along c. The least direct gap is only 1.23 eV in r²SCAN, whose gaps are usually too narrow, so the electronic permittivity and the figures that follow from it may be too large. In our tests r²SCAN's ε∞ was 7% above measurement in GaAs, but 29% in Cu₂O, whose band edge has d states.", "Born charges in e, as means over directions: Ca1 +1.91 (principal values +1.66, +1.99 and +2.08), Ca2 +2.18, As1 −2.04, As2 −2.05.", "Static permittivity, with the ions free and the cell held: 9.86 in the plane of a and b and 18.7 along c, with a mean of 12.8. Of the 4.09 that the ions add to the mean permittivity, 1.75 comes from the vibration at 168 cm⁻¹ (kinetic energy 65% Ca and 35% As), 1.12 from that at 212 cm⁻¹ (73% Ca and 27% As) and 0.79 from that at 219 cm⁻¹ (76% Ca and 24% As). The polar vibrations' mean frequency, weighted by what each adds and taken over inverse squares, is 188 cm⁻¹.", "Optical vibrations at Γ, without the longitudinal shift, run from 94 to 254 cm⁻¹, and number 33. The lowest optical vibration's kinetic energy is 100% As, and the highest one's 62% As and 38% Ca. With the field that a long polar wave brings, the highest frequency in any direction is 263 cm⁻¹, and that vibration's kinetic energy is 66% Ca and 34% As.", "The remaining notes are on the crystal's structure and ground state.", "Learned potentials relaxed some other structures of this formula and put them higher, and DFT didn't calculate them, so one may still be lower.", "In r²SCAN+rVV10, a gap as narrow as this crystal's is often half the real one, or less."]}, "run_times": {"this_property": ["r²SCAN+rVV10 finite-difference Γ-point phonons with their ground state (12 atoms, 96 k-points): 69 s on 16 vCPUs (AMD EPYC).", "r²SCAN DFPT permittivity and Born charges with their ground state (12 atoms, 96 k-points, 891-point k-mesh for the density and further k-points of its own for the field's response): 3.4 min on 16 vCPUs (AMD EPYC).", "Together these used 73 vCPU-minutes."]}}